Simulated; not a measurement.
{"formula": "SmAlO3", "space_group": "Pnma", "property": "the elastic constants, and the bulk, shear and Young's moduli", "method": {"name": "small strains, starting from the crystal as relaxed in r²SCAN", "program": "our DFT code", "run_in": "r²SCAN", "as_run": ["Our DFT code strained the relaxed crystal, in r²SCAN."], "in_general": "The cell is strained slightly along each independent direction, its atoms are relaxed, and the elastic constants are read from the stresses, in the ground state's own method and magnetic order. The moduli are Hill's means for a dense polycrystal at 0 K. They say how a perfect crystal gives at first, and nothing of when it yields or breaks. Our DFT code, VASP or ABINIT gives the forces and stresses, and our own scripts fit the constants to them. Outside our DFT code they also relax the atoms, and they correct VASP's stress for its cutoff.", "caveats": ["Our PAW files hold the 4f electrons of Sm in the core, as those of a trivalent ion, so its 4f moments and levels are left out unless a method treats that shell by name."]}, "notes": ["Our DFT code strained the relaxed crystal, in r²SCAN."], "values": {"bulk_modulus_in_GPa": 200, "shear_modulus_in_GPa": 125, "Young's_modulus_in_GPa": 309}, "structure": {"cell": {"a": 5.291, "b": 7.471, "c": 5.283}, "sites": [["Sm", "4c", 0.0291, 0.25, 0.4927], ["Al", "4a", 0, 0, 0], ["O", "4c", 0.4896, 0.25, 0.568], ["O", "8d", 0.223, 0.5364, 0.7237]], "relaxed_in": "r²SCAN", "starting_structure": "a measured one from the Crystallography Open Database"}, "notes_on_the_results": {"notes": ["Elastic constants in GPa (atoms relaxed under strains of about 1%, x along a and y in the plane of a and b): C₁₁ = 314, C₁₂ = 109, C₁₃ = 115, C₂₂ = 338, C₂₃ = 154, C₃₃ = 408, C₄₄ = 151, C₅₅ = 103, C₆₆ = 151.", "A polycrystal, by Hill's mean: bulk modulus 200 GPa, shear modulus 125 GPa, Young's modulus 309 GPa, Poisson's ratio 0.24."]}, "run_times": {"this_calculation": ["Our DFT code, r²SCAN relaxation in a fixed cell for the elastic constants, 7 runs (20 atoms, 96 k-points): from 5 s (1 step) to 31 s (5 steps) on 16 vCPUs, summing to 2.7 min."]}}